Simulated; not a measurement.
{"material": "amorphous LaAlO₃", "defect": "Bi in place of La", "method": "These results are calculated by density functional theory, in the hybrid HSE06 unless a key names another functional. The film is modelled by 6 periodic cells, with no surface, which were chosen from 8 for a low energy and a wide gap. First the learned potential PET-MAD-S 1.6 quenched them from the melt at about 60 K/ps, with springs to keep hot anions from pairing. r²SCAN then aged each by keeping whichever of over 100 local disturbances lowered it, and r²SCAN+rVV10 relaxed it to zero stress. Plain r²SCAN then relaxed its atoms once more. Each site is a random La atom of a cell. The film only relaxes about the defect, and isn't melted or annealed with it, so an impurity that was there during growth may be bonded otherwise. Our plane-wave PAW DFT code relaxed each charge at fixed volume and spin, first in r²SCAN (500 eV) from distorted starts and from the neighbouring charges' structures, and then in HSE06 (450 eV) from the best of those, and at some sites also from the bond that two holes make in the cell with nothing added, at the k-point (¼, ¼, ¼), with Γ too for the band edges. Spin–orbit coupling and zero-point motion are left out. Charged cells have Kumagai and Oba's correction, and vertical levels that of Gake et al., both in our own code, with the film's dielectric constants from perturbation theory in r²SCAN, at Γ in one to three of its cells. A carrier that is trapped away from the defect gets a point charge of its own, even in a neutral cell. Where such a neutral has one pair and no spin, the defect's point charge is shifted by the dipole of the ions' moves. With a distant carrier the correction is rough, and can be off by more than the error stated below.", "known_error": "In our tests, mostly on vacancies, H and main-group guests in oxides and nitrides, a site's thermodynamic level in HSE06 moved by 0.05 eV in VASP at the same structures (root mean square), by 0.2 in a cell four times as large, and by 0.2 with 60% more starts, which moved a mean of six sites by 0.1. Most hardly moved, and a few by 1 eV or more. Those starts moved HSE06's vertical levels by 0.4 eV, and formation energies in both HSE06 and r²SCAN by 0.2, apart from two sites in Si₃N₄. Where we compared them, HSE06's gaps of such cells lay from about 1.5 eV under measured ones (SiO₂ and AlN) to about 1 over (Nb₂O₅), so whether a level near an edge is in a real film's gap isn't settled.", "check_against_measurements": "In HSE06, eleven vertical levels in amorphous oxides were 0.9 eV from measured absorption, photoemission and detrapping energies (root mean square), which misses our bar of 0.6, though an absorption also has the attraction that these leave out. The error in a change was 1.2 eV, against 2.1 for predicting none. HSE06's thermodynamic levels in two silicate glasses failed against redox potentials in melts: under 80% of pairs were in order, and changes were worse than predicting none. A melt compensates each charge and these cells don't, and the errors follow the defect's charge, by about 1 eV for each unit.", "definitions": "A level is the Fermi level at which two relaxed charges are equal in energy, whatever barrier lies between them. A vertical level keeps the atoms of its first charge, and has no attraction between electron and hole. Each method's edges are its own highest filled and lowest empty levels of the same cell with nothing added. They can be tail states, and they and the film's own traps can lie on the miscoordinated atoms that a fast quench leaves. U is the level at which a charge gains an electron less that at which it loses one. It is given only at sites where every carrier is on or beside the defect, and the spin on the Bi changes in both steps with no bond between anions made or broken, so its mean needn't be the difference of the mean levels. A carrier counts as spread if under about half of it lies in a sphere of 15 atoms' volume. So small a cell can't hold a shallow, hydrogen-like state. A state with no unpaired electron is spin-restricted. Each method has its own state of each charge, which is the lowest that it found before any correction, except that one with a spread carrier has to be 0.7 eV lower to count, and one with a carrier trapped elsewhere 0.5 eV. Charges that weren't tried can be lower, as the film itself can trap further carriers. A bond is any contact within 0.45 Å of the covalent radii's sum that no third atom bridges at over 80°. But two cations, or two anions, that have two N or O neighbours in common count as bonded only if they share a filled orbital near the gap. Formation energies have the Fermi level at the method's own valence edge, and exchange atoms with rhombohedral Bi and double hcp La. They leave out what the glass itself gained, where undoing the defect shows a gain. If the Bi held all the change, its formal valence would be the charge plus 3. An atom's spin or share is that in its Voronoi cell. Where a state lists contacts between the film's cations, two that have an N or O neighbour in common appear only if they share a filled orbital near the gap. A real bond can be missing from that list.", "charges_tried": ["+2", "+1", "0", "−1"], "site": "6 of 6", "place_angstrom": [5.67, 3.47, 7.23], "bonds_of_the_La_that_was_there_in_r2scan": "O at 2.34, O at 2.35, O at 2.39, O at 2.58, O at 2.62, O at 2.65, O at 2.85 Å", "the_host_cells_atoms_by_number_of_bonds_in_r2scan": {"Al": {"4": 16, "5": 5}, "La": {"6": 9, "7": 7, "8": 5}, "O": {"3": 21, "4": 41, "5": 1}}, "structure_before_relaxing_made_from_the_r2scan_host": {"lattice_angstrom": [[11.279, -0.109, -0.594], [-0.114, 11.239, 0.121], [-0.589, 0.108, 11.997]], "positions_angstrom": {"Al1": [9.94, 8.57, 10.46], "Al2": [1.31, 3.86, 5.98], "Al3": [10.45, 3.43, 3.3], "Al4": [5.85, 9.24, 1.19], "Al5": [0.14, 8.69, 5.21], "Al6": [9.59, 3.07, 6.33], "Al7": [3.1, 6.09, 8.29], "Al8": [7.46, 5.96, 12.18], "Al9": [9.51, 1.26, 1.74], "Al10": [6.97, 2.63, 9.95], "Al11": [7.73, 1.95, 4.01], "Al12": [1.02, 6.56, 10.64], "Al13": [4.09, 8.03, -1.28], "Al14": [3.2, 5.83, 5.51], "Al15": [5.57, 4.39, 4.13], "Al16": [6.9, 6.48, 2.33], "Al17": [8.65, 10.23, 0.07], "Al18": [3.39, 0.26, 1.31], "Al19": [0.38, 6.06, 7.49], "Al20": [2.9, 1.43, 7.67], "Al21": [5.07, 5.32, 10.15], "La22": [3.29, 6.24, 1.86], "La23": [3.0, 9.24, 7.44], "La24": [2.47, 3.36, 10.62], "La25": [6.49, 8.39, 9.4], "La26": [9.36, 8.52, 7.25], "La27": [5.06, 0.09, 10.19], "La28": [9.08, 5.77, 5.07], "La29": [-0.38, 6.76, 2.0], "La30": [3.41, 9.26, 3.7], "La31": [6.19, -0.03, 6.46], "La32": [8.96, 0.56, 8.91], "La33": [5.91, 2.95, 1.12], "La34": [8.55, 9.72, 3.63], "La35": [10.47, 3.39, 11.4], "La36": [0.28, 0.66, 5.88], "La37": [0.44, 10.24, 2.09], "La38": [1.14, 11.13, 10.22], "La39": [2.35, 2.95, 2.93], "La40": [5.87, 7.34, 5.69], "La41": [8.49, 5.42, 9.06], "O42": [10.05, 6.24, 7.57], "O43": [7.8, 10.11, 7.71], "O44": [4.28, 4.52, 11.52], "O45": [10.02, 9.05, 0.05], "O46": [1.57, 4.68, 1.62], "O47": [5.45, 8.87, -0.49], "O48": [0.56, 2.77, 4.67], "O49": [4.42, 1.54, 6.82], "O50": [6.34, 4.17, 9.41], "O51": [10.55, 2.68, 1.72], "O52": [10.29, 0.15, 2.89], "O53": [5.69, 7.78, 2.22], "O54": [6.78, 5.72, 3.92], "O55": [6.08, 1.93, 11.24], "O56": [4.24, 6.98, 9.54], "O57": [7.68, 0.33, 4.65], "O58": [6.68, 1.51, 8.58], "O59": [2.32, 4.55, 4.65], "O60": [10.34, 9.75, 5.46], "O61": [2.46, 0.36, 2.83], "O62": [4.8, 9.48, 5.58], "O63": [2.11, 10.65, 0.44], "O64": [2.74, 9.44, 9.84], "O65": [7.03, 6.85, 7.61], "O66": [8.15, 7.94, 5.11], "O67": [3.2, 1.43, 9.42], "O68": [1.76, 11.21, 7.68], "O69": [3.74, 1.91, 0.81], "O70": [6.9, 5.05, 1.28], "O71": [7.93, 1.84, 2.27], "O72": [5.0, 10.03, 8.38], "O73": [-0.17, 7.5, 11.46], "O74": [1.76, 8.05, 2.31], "O75": [3.71, 7.02, 6.89], "O76": [9.73, 0.44, 0.22], "O77": [6.35, 2.88, 4.53], "O78": [10.95, 4.28, 6.1], "O79": [9.6, 5.23, -0.3], "O80": [10.29, 5.15, 3.21], "O81": [9.19, 2.9, 4.52], "O82": [7.48, 9.91, 1.35], "O83": [4.47, 4.18, 2.79], "O84": [6.51, 6.32, 10.75], "O85": [10.36, 9.87, 9.31], "O86": [1.48, 6.78, 8.87], "O87": [7.29, 10.44, 10.52], "O88": [0.49, 1.96, 10.84], "O89": [10.61, 8.47, 3.05], "O90": [1.66, 9.57, 5.23], "O91": [8.7, 2.83, 9.94], "O92": [10.01, 1.5, 6.92], "O93": [2.48, 7.03, 11.57], "O94": [4.65, 10.42, 1.75], "O95": [8.7, 7.77, 9.56], "O96": [3.88, 4.6, 8.82], "O97": [0.07, 7.25, 6.17], "O98": [4.83, 4.97, 5.63], "O99": [0.63, 4.86, 10.64], "O100": [8.22, 4.0, 6.88], "O101": [8.39, 7.03, 1.53], "O102": [3.68, 6.97, 4.21], "O103": [1.99, 5.31, 6.94], "O104": [1.78, 2.51, 6.96], "Bi105": [5.67, 3.47, 7.23]}}, "gap_in_hse06_ev": 5.2, "gap_in_r2scan_ev": 4.15, "levels": [{"charges": "+2/+1", "above_valence_edge_in_hse06_ev": 1.38, "below_conduction_edge_in_hse06_ev": 3.82, "above_valence_edge_in_r2scan_ev": 0.79, "notes_on_hse06": ["Here a carrier lies mainly on the film's atoms beyond the defect's first neighbours at charge +2 and +1, in a trap that the film has anyway or that the defect made."]}, {"charges": "+1/0", "above_valence_edge_in_hse06_ev": 0.92, "below_conduction_edge_in_hse06_ev": 4.28, "above_valence_edge_in_r2scan_ev": -0.19, "notes_on_hse06": ["Here a carrier lies mainly on the film's atoms beyond the defect's first neighbours at charge +1, in a trap that the film has anyway or that the defect made."]}, {"charges": "0/−1", "above_valence_edge_in_hse06_ev": 3.69, "below_conduction_edge_in_hse06_ev": 1.51, "above_valence_edge_in_r2scan_ev": 2.99}, {"charges": "+2/0", "above_valence_edge_in_hse06_ev": 1.15, "below_conduction_edge_in_hse06_ev": 4.05, "above_valence_edge_in_r2scan_ev": 0.3, "notes_on_hse06": ["Here a carrier lies mainly on the film's atoms beyond the defect's first neighbours at charge +2, in a trap that the film has anyway or that the defect made."]}], "vertical_levels": [{"from_charge": "0", "to_charge": "−1", "above_valence_edge_in_hse06_ev": 5.55, "below_conduction_edge_in_hse06_ev": -0.35, "notes_on_hse06": ["Here it lies within the conduction band."]}, {"from_charge": "−1", "to_charge": "0", "above_valence_edge_in_hse06_ev": 2.07, "below_conduction_edge_in_hse06_ev": 3.13}], "states_in_hse06": [{"charge": "+2", "unpaired_electrons": 0, "carriers": "some trapped elsewhere in the film", "lowest_of_the_charges_tried_at_fermi_levels": "below 1.15 eV", "formation_energy_in_r2scan_ev": 5.83, "correction_included_in_hse06_ev": 0.35, "bonds_of_the_added_Bi": "O at 2.17, O at 2.34, O at 2.36, O at 2.43, O at 2.54 Å", "new_bonds_between_anions": ["O74–O102 at 1.46 Å"], "trapped_pairs": [{"what": "two holes, in a new bond", "mainly_on": [{"atom": "O74", "from_the_added_atom_angstrom": 6.5, "bonds": "O at 1.46, La at 2.42, La at 2.48 Å"}, {"atom": "O102", "from_the_added_atom_angstrom": 5.1, "bonds": "O at 1.46, Al at 1.88, La at 2.49, La at 3.00 Å"}]}], "other_minima": [{"uncorrected_energy_over_this_in_hse06_ev": 1.14, "unpaired_electrons": 2}, {"uncorrected_energy_over_this_in_hse06_ev": 1.24, "unpaired_electrons": 0, "carriers": "on or beside the defect"}, {"uncorrected_energy_over_this_in_hse06_ev": 1.22, "unpaired_electrons": 2}, {"uncorrected_energy_over_this_in_hse06_ev": 2.01, "unpaired_electrons": 0, "carriers": "on or beside the defect"}], "unpaired_electrons_tried_in_either_method": [0, 2], "starts": {"HSE06": 7, "r²SCAN": 21}, "largest_force_ev_per_angstrom": 0.046, "relaxed_positions_of_atoms_that_moved_over_0.15_angstrom": {"Al15": [5.64, 4.28, 4.23], "La22": [3.78, 5.82, 1.47], "La24": [2.36, 3.31, 10.81], "La29": [-0.54, 6.79, 1.98], "La37": [0.28, 10.54, 2.01], "La39": [2.47, 2.83, 2.99], "O46": [2.09, 4.2, 1.26], "O49": [4.34, 1.65, 6.94], "O63": [2.09, 10.48, 0.52], "O69": [3.93, 1.69, 0.7], "O74": [2.5, 7.26, 3.03], "O77": [6.36, 2.77, 4.71], "O83": [4.62, 3.97, 2.84], "O88": [0.46, 1.88, 11.01], "O89": [10.96, 8.57, 2.87], "O94": [4.65, 10.28, 1.81], "O100": [8.35, 4.17, 6.87], "O102": [3.47, 6.88, 4.05], "Bi105": [5.44, 3.47, 7.37]}}, {"charge": "+1", "unpaired_electrons": 1, "carriers": "some trapped elsewhere in the film", "formation_energy_in_r2scan_ev": 6.63, "correction_included_in_hse06_ev": 0.09, "bonds_of_the_added_Bi": "O at 2.18, O at 2.30, O at 2.32, O at 2.35 Å", "atoms_with_most_spin": [{"atom": "O74", "spin": 0.93, "from_the_added_atom_angstrom": 7.8, "bonds": "La at 2.62, La at 2.68, La at 2.68, La at 2.75 Å"}], "other_minima": [{"uncorrected_energy_over_this_in_hse06_ev": 0.55, "unpaired_electrons": 1, "carriers": "on or beside the defect"}, {"uncorrected_energy_over_this_in_hse06_ev": 2.13, "unpaired_electrons": 1}], "unpaired_electrons_tried_in_either_method": [1], "starts": {"HSE06": 3, "r²SCAN": 21}, "largest_force_ev_per_angstrom": 0.027, "relaxed_positions_of_atoms_that_moved_over_0.15_angstrom": {"La22": [3.5, 6.0, 1.73], "La24": [2.42, 3.32, 10.83], "La29": [-0.55, 6.81, 1.93], "La39": [2.46, 2.83, 2.99], "O46": [1.92, 4.33, 1.42], "O49": [4.35, 1.67, 6.93], "O53": [5.68, 7.65, 2.14], "O69": [3.87, 1.77, 0.84], "O74": [1.77, 8.01, 2.13], "O89": [10.76, 8.51, 2.99], "O100": [8.34, 4.18, 6.84], "Bi105": [5.42, 3.52, 7.39]}}, {"charge": "0", "unpaired_electrons": 0, "carriers": "on or beside the defect", "lowest_of_the_charges_tried_at_fermi_levels": "above 1.15 eV and below 3.69 eV", "formation_energy_in_r2scan_ev": 6.44, "bonds_of_the_added_Bi": "O at 2.19, O at 2.29, O at 2.29, O at 2.33 Å", "other_minima": [{"uncorrected_energy_over_this_in_hse06_ev": 0.08, "unpaired_electrons": 0}], "unpaired_electrons_tried_in_either_method": [0, 2], "starts": {"HSE06": 3, "r²SCAN": 24}, "largest_force_ev_per_angstrom": 0.009, "relaxed_positions_of_atoms_that_moved_over_0.15_angstrom": {"O49": [4.37, 1.68, 6.9], "O77": [6.31, 2.84, 4.31], "O100": [8.33, 4.15, 6.82], "Bi105": [5.45, 3.52, 7.35]}}, {"charge": "−1", "unpaired_electrons": 1, "carriers": "on or beside the defect", "lowest_of_the_charges_tried_at_fermi_levels": "above 3.69 eV", "formation_energy_in_r2scan_ev": 9.43, "correction_included_in_hse06_ev": 0.13, "bonds_of_the_added_Bi": "O at 2.28, O at 2.37, O at 2.43, O at 2.55 Å", "atoms_with_most_spin": [{"atom": "Bi105", "spin": 0.59}], "other_minima": [{"uncorrected_energy_over_this_in_hse06_ev": 0.09, "unpaired_electrons": 1}], "unpaired_electrons_tried_in_either_method": [1], "starts": {"HSE06": 2, "r²SCAN": 18}, "largest_force_ev_per_angstrom": 0.007, "relaxed_positions_of_atoms_that_moved_over_0.15_angstrom": {"Al10": [6.84, 2.69, 9.89], "La41": [8.36, 5.41, 8.91], "O49": [4.26, 1.24, 6.76], "O50": [6.17, 4.19, 9.26], "O65": [7.09, 7.03, 7.61], "O71": [8.03, 1.78, 2.15], "O77": [6.29, 2.86, 3.98], "O83": [4.4, 4.31, 2.76], "O96": [3.6, 4.69, 9.1], "O100": [8.34, 4.22, 6.75], "Bi105": [5.35, 3.19, 7.2]}}]}